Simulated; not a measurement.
{"formula": "BiW2O2Cl8", "space_group": "P-1", "property": "orbital make-up of the electronic states", "method": {"name": "r²SCAN+U+rVV10 (U = 3 eV on W), with Löwdin's projections of the states", "program": "our DFT code", "known_error": "In our tests on eleven compounds of Cr to Ni, VASP's U, which acts on other orbitals than our DFT code's, gave the d states 1 to 9 points more of the valence edge, in one made the lowest empty state another band's, and moved the d states' centre up by up to 0.4 eV and the anion's p down by up to 0.6 in the five where those were compared, while another choice of orbitals often changes a share by 10 to 60% of itself."}, "notes": ["Our DFT code projects the states on free atoms' orbitals, made orthogonal by Löwdin's method, and our own script averages over energy, so counts and shares are approximate.", "A shell's centre is the mean energy of the middle 80% of its filled states, over all its element's atoms, and its marks are the means around their 10% and 90% points. Its count includes its share of the bonds, so a formally empty shell has one too.", "What a shell has below the lowest energy that is counted, as in the 2s bands of N, O and F, is left out, so its count can be short.", "Energies are from the valence-band top, and states are counted down to −12 eV, or −17 for Bi 6s. A shell may have gaps between its marks, so its centre is a mean and needn't be a level. Weight in a distant band can pull a mark far out, and the centre too.", "The U lowers the filled states of the shell that it acts on and raises the empty ones, so these figures depend on its size.", "The shares of the highest filled and the lowest empty state are means over any states that are degenerate with them. Those within 0.3 eV can differ, since a flatter band nearby can outweigh that state.", "The rest of the states lies in shells that aren't named, such as most elements' outer s, or in no orbital, as between the atoms. Most metals' empty p shells aren't projected on, so their neighbours' counts and shares take in part of that weight.", "These states are calculated without spin–orbit coupling, which would split Bi 6p and W 5d.", "The remaining notes are on the crystal's structure and ground state.", "The magnetic orders were compared without spin–orbit coupling, which is strong on W, and can change which is lowest.", "r²SCAN+U+rVV10 can choose the wrong magnetic order, or give one to a crystal that really has none."], "caution": "The crystal's structure or ground state is in some doubt; see the notes after the results.", "structure": {"cell": {"a": 7.562, "b": 8.22, "c": 10.463, "alpha": 94.67, "beta": 79.5, "gamma": 88.83}, "sites": [["Bi", "2i", 0.1363, 0.3235, 0.0741], ["W", "2i", 0.2163, 0.8864, 0.6425], ["W", "2i", 0.2847, 0.1008, 0.3565], ["O", "2i", 0.0248, 0.1031, 0.3681], ["O", "2i", 0.4617, 0.8941, 0.6359], ["Cl", "2i", 0.0924, 0.6406, 0.1043], ["Cl", "2i", 0.1524, 0.9667, 0.8672], ["Cl", "2i", 0.2051, 0.6119, 0.6877], ["Cl", "2i", 0.2248, 0.1827, 0.592], ["Cl", "2i", 0.2884, 0.3817, 0.2988], ["Cl", "2i", 0.2817, 0.8102, 0.4049], ["Cl", "2i", 0.3316, 0.0188, 0.1341], ["Cl", "2i", 0.4006, 0.347, 0.9037]], "relaxed_in": "r²SCAN+U+rVV10 (U = 3 eV on W)", "starting_structure": "a calculated one from the Alexandria database"}, "values": {"filled_shells": {"Bi 6s": {"electrons_per_atom": 2.0, "centre_eV": -10.36, "lower_mark_eV": -14.5, "upper_mark_eV": -3.9}, "Bi 6p": {"electrons_per_atom": 1.5, "centre_eV": -4.36, "lower_mark_eV": -5.5, "upper_mark_eV": -2.7}, "W 5d": {"electrons_per_atom": 3.6, "centre_eV": -4.56, "lower_mark_eV": -6.7, "upper_mark_eV": -1.0}, "O 2p": {"electrons_per_atom": 4.8, "centre_eV": -4.84, "lower_mark_eV": -7.5, "upper_mark_eV": -2.5}, "Cl 3p": {"electrons_per_atom": 5.3, "centre_eV": -3.37, "lower_mark_eV": -5.5, "upper_mark_eV": -2.0}}, "shares_within_0.3_eV_of_the_valence_band_top_percent": {"W 5d": 53, "O 2p": 30, "Cl 3p": 13, "the rest": 3}, "shares_within_0.3_eV_of_the_conduction_band_bottom_percent": {"W 5d": 77, "Cl 3p": 18, "O 2p": 4, "the rest": 2}, "shares_of_the_highest_filled_state_percent": {"W 5d": 52, "O 2p": 34, "Cl 3p": 10, "the rest": 3}, "shares_of_the_lowest_empty_state_percent": {"W 5d": 77, "Cl 3p": 19, "O 2p": 2, "the rest": 1}}, "ground_state": {"method": "r²SCAN+U+rVV10", "program": "our DFT code", "energy_above_hull_meV_per_atom": 22, "magnetic_order": "antiferromagnetic"}, "notes_on_the_results": {"notes": ["The remaining notes are on the crystal's structure and ground state.", "The electrons with a U may settle in several states, and this is the lowest that a search found in this cell.", "A U works against bonds between atoms of Mo or W, and favours moments in their place. In this crystal, atoms of Mo or W have moments, and their polyhedra share edges or faces. Not all such neighbours really bond. But if these do, their moments, their couplings and the gap may be false, and a form with shorter bonds may be more stable. An oxide may also seem much more stable than it is: of 36 with such moments, the U lowered the energy above the hull in 28, and by over 100 meV per atom in 11.", "The gap in r²SCAN+U+rVV10 may be too narrow, but a U on Mo or W can also open a gap in a crystal that is really a metal."]}, "run_times": {"this_property": ["Our DFT code, r²SCAN+U+rVV10 single point with density of states (26 atoms, 48 k-points, 336-point k-mesh for the density of states, spin-polarised): 11 min on 16 vCPUs (Intel Xeon)."]}}